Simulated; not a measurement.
{"step": "CN* → C* + N*", "face": "tetragonal MoSi₂(110)", "about": "Part of a network of reactions for the thermal atomic layer deposition of MoSi2 on itself. The slab was cut from the crystal at rev-vdW-DF2's lattice (a = 3.215, c = 7.867 Å), and is 6.8 Å thick, with its lowest 50% of atoms held and Mo and Si outermost. In rev-vdW-DF2 its surface energy is 8% above that of the lowest face that was tried, (112), at chemical potentials midway between those of the film's equilibria with its two neighbouring solids. In rev-vdW-DF2's tests of this slab with Cl, CO and an adatom, a finer k-mesh than the energies' moved an energy of adsorption by up to 0.005 eV (0.2%), a wider cell (where the site was the same) by 0.007 eV (0.3%), and more held layers by 0.04 eV (2.1%), where the percentages are of those energies' mean size. The film is taken to be this form of the crystal, though it may grow in another, or be amorphous.", "method": "Plane-wave PAW DFT in our DFT code. rev-vdW-DF2 made the structures and vibrations, from starts that learned potentials proposed, and r²SCAN+rVV10, optB88-vdW and RPBE are single points on those structures. optB88-vdW is close kin to rev-vdW-DF2, so their agreement shows little, and RPBE has no dispersion, so it binds large fragments too weakly. A star marks what is adsorbed. Each fragment is alone in its cell on a clean face, where a film that grows is crowded and rough. Energies are electronic, with no zero-point energy unless they say so. The slab is Mo28Si56, with its lowest 42 atoms held, in a cell of 1.25 nm² by 22.5 Å, with a dipole correction. Its k-mesh is 2×2 shifted for structures and 3×3 for energies, which are extrapolated from a Gaussian smearing of 0.2 eV. Each energy had a search for lower electronic states. rev-vdW-DF2's also tested for a magnet, and the other methods have spin only where it found one. Wavenumbers are with the slab held still, so by the reduced mass the stretch of a bond to one of its atoms is too low, by up to about half where that atom is much the lighter. Reactants and products are each at their lowest found, and apart, from runs that aren't among those timed here. Atoms count as bonded within 1.22 times the sum of their covalent radii plus 0.1 Å, and hollows of different stacking aren't told apart.", "search": "The learned potential PET-MAD began 18 scans and 40 guesses with the bonds half made, and refined the lowest, which it also tried at 24 other places. Another learned potential climbed from 32 copies of the lowest tops. DFT tried 3 of the lowest paths, and a lower one may exist. Moves between sites and conformers are taken to be faster than the step. One calculator jumped between all these structures, which is the likely cause of any warning on its trajectory's energy.", "known_errors": ["Against 15 barriers of small molecules on Ru, Rh, Ir and NiAl, derived from measurements (three are those of functionals that match molecular beams, one of them RPBE), the mean absolute error was 0.41 eV (46% of the mean size) in rev-vdW-DF2, 0.50 (55%) in r²SCAN+rVV10, 0.35 (39%) in optB88-vdW and 0.16 (18%) in RPBE. On average rev-vdW-DF2 put the 7 from the gas 0.56 eV (77%) too low, the 5 splittings on the surface 0.29 eV (31%) too low and the 3 recombinations 0.28 eV (22%) too high. In rev-vdW-DF2, 29 differences between them of over 0.2 eV (0.87 on average) were 58% off, and 86% had the right sign. So rev-vdW-DF2 missed our pass mark (0.2 eV and 25%, with differences under 50% off and 85% right in sign). RPBE met it. Trends between faces are barely tested. No measured case had a halogen, a precursor or a large ligand, or was on Mo or a silicide.", "A random 162 steps were searched again on PET-MAD alone, about three times as hard and from another seed. In rev-vdW-DF2 its top was over 0.1 eV lower (about 14% of a typical barrier) in 24, and that much higher in 11. Only 10 of the lower ones were converged saddles that lead to the products, and those were at most 0.5 eV lower.", "As a test of the program alone, VASP made r²SCAN+rVV10 single points on the same structures for 1099 steps of smaller fragments without spin. Its barriers differed from our DFT code's by a mean 0.004 eV (0.6% of their mean size), and by at most 0.03."], "outcome": "The top is a saddle that was converged on DFT's forces, with a negative curvature along its mode. DFT relaxations from its two sides gave the structures before and after it. Those could stop at 0.05 eV/Å, so either may be a shelf and no true minimum.", "top_above_the_reactants_eV": {"rev-vdW-DF2": 1.42, "r²SCAN+rVV10": 1.53, "optB88-vdW": 1.35, "RPBE": 1.46, "range": "0.18 eV, 12% of their mean size (0.18 eV without RPBE)"}, "reaction_energy_eV": {"rev-vdW-DF2": -1.27, "r²SCAN+rVV10": -1.59, "optB88-vdW": -1.38, "RPBE": -1.12, "range": "0.47 eV, 35% of their mean size (0.32 eV without RPBE)", "signs": "agree"}, "rates": {"about": "By transition-state theory, at kT/h over the highest in free energy of the top and the two sides, with no tunnelling, diffusion or count of equivalent paths. Where two fragments meet, a constant is per site, and is to be multiplied by both coverages. The adsorbate's atoms vibrate harmonically on a rigid slab, with imaginary modes and those under 50 cm⁻¹ raised to that, which understates the entropy of what is loosely bound.", "°C": [200, 300, 400], "forward": {"rev-vdW-DF2_zero_point_change_to_the_top_eV": -0.04, "rev-vdW-DF2_prefactor_over_the_top_at_300_°C_per_s": "3.6e+12", "log10_rate_constant_per_s": {"rev-vdW-DF2": [-2.1, 0.5, 2.3], "r²SCAN+rVV10": [-3.3, -0.5, 1.5], "optB88-vdW": [-1.4, 1.0, 2.8], "RPBE": [-2.5, 0.1, 2.0], "range": [1.9, 1.5, 1.3], "range_without_RPBE": [1.9, 1.5, 1.3]}}, "backward": {"rev-vdW-DF2_zero_point_change_to_the_top_eV": -0.04, "rev-vdW-DF2_prefactor_over_the_top_at_300_°C_per_s": "6.6e+12", "log10_rate_constant_per_s": {"rev-vdW-DF2": [-15.4, -10.4, -6.9], "r²SCAN+rVV10": [-20.0, -14.2, -10.2], "optB88-vdW": [-15.9, -10.8, -7.3], "RPBE": [-14.2, -9.4, -6.1], "range": [5.8, 4.8, 4.1], "range_without_RPBE": [4.6, 3.8, 3.3]}}}, "in_rev-vdW-DF2": {"apart": {"CN*": "C to 1 Mo and 2 Si; N to 1 Mo and 2 Si", "C*": "C to 2 Mo and 2 Si", "N*": "N to 2 Mo and 2 Si"}, "along_the_path": {"before": {"eV_against_the_top_on_the_structures_mesh": -1.44, "parting_C1–N2_Å": 1.28, "bonded": "C to 1 Mo and 2 Si; N to 1 Mo and 2 Si"}, "top": {"eV_against_the_top_on_the_structures_mesh": 0.0, "parting_C1–N2_Å": 2.0, "bonded": "C to 1 Mo and 2 Si; N to 1 Mo and 1 Si"}, "after": {"eV_against_the_top_on_the_structures_mesh": -1.36, "parting_C1–N2_Å": 3.22, "bonded": "C to 1 Mo and 2 Si; N to 2 Mo and 2 Si"}}, "at_the_top": {"bonds_to_the_slab_Å": {"C1–Si(s)": [1.85, 2.23], "C1–Mo(s)": [1.96], "N2–Si(s)": [1.78], "N2–Mo(s)": [1.94]}, "bader_charge_e": -2.54, "bader_charges_e": {"C1": -1.22, "N2": -1.33}, "work_function_eV": {"clean": 4.45, "with_it": 4.84}, "d_band_centre_of_the_bonded_atoms_when_clean_eV": -0.11, "largest_move_of_a_slab_atom_Å": 0.22, "wavenumbers_cm-1": "447i 212 465 553 569 583", "structure_Å": "C1 0.00 0.00 1.22; N2 0.54 -1.92 1.25; Si(s) 1.62 -1.07 0.11; Si(s) -1.25 -0.72 0.06; Mo(s) 0.68 1.33 -0.04; Mo(s) -0.22 -3.17 -0.03"}}, "run_times": ["a search for a fragment's poses with the learned potential PET-MAD (86 atoms): 136 s on 16 vCPUs (AMD EPYC).", "a search for a step's saddles with the learned potential PET-MAD (86 atoms): 770 s on 16 vCPUs (Intel Xeon).", "rev-vdW-DF2 search for a saddle and its ends in our DFT code, with the learned potential PET-MAD choosing the steps (86 atoms): 1,131 s on 16 vCPUs (Intel Xeon).", "rev-vdW-DF2 relaxation of a slab in our DFT code (84 atoms): 23 s on 16 vCPUs (AMD EPYC).", "rev-vdW-DF2 single point on a slab in our DFT code, with a search for lower electronic states, 3 runs (84 to 86 atoms): 35 to 695 s each on 16 vCPUs (AMD EPYC, Intel Xeon).", "r²SCAN+rVV10 single point on a slab in our DFT code, with a search for lower electronic states, 2 runs (84 to 86 atoms): 251 to 266 s each on 16 vCPUs (Intel Xeon).", "optB88-vdW single point on a slab in our DFT code, with a search for lower electronic states, 2 runs (84 to 86 atoms): 63 to 96 s each on 16 vCPUs (Intel Xeon).", "RPBE single point on a slab in our DFT code, with a search for lower electronic states, 2 runs (84 to 86 atoms): 62 to 101 s each on 16 vCPUs (Intel Xeon).", "searches for saddles and their ends with a learned potential, and not DFT (86 atoms): 18 s on one shared H100.", "rev-vdW-DF2 force constants of an adsorbate by finite differences in our DFT code (86 atoms): 497 s on 16 vCPUs (Intel Xeon)."]}